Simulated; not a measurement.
{"formula": "InSbS", "space_group": "C2/m", "property": "band gap", "method": {"name": "HSE06, without phonons or spin–orbit coupling, but for the values that name the coupling", "program": "dft", "known_error": "In our tests on 150 semiconductors to which it gave 1 to 4 eV, HSE06 missed the measured gap by 0.3 eV on average, and was up to about 1 eV too narrow in ionic ones."}, "notes": ["HSE06's band edges were sought on its k-mesh, at points where the ground state's bands lie at or near their edges, and where its own levels pointed to a narrower gap. So a place that symmetry doesn't fix is usually taken from those bands, and is only rough.", "The change that spin–orbit coupling makes to the gap is from HSE06 made self-consistent with it.", "In our tests on 16 gaps under 4 eV, HSE06 with the coupling was 0.2 eV narrower than measured on average, and it can be 1 eV narrower in an ionic crystal.", "Coordinates of k are in the reciprocal axes of the conventional cell."], "values": {"band_gap_eV": 1.41, "gap_type": "indirect", "valence_top_at": "zone-boundary point k = (1, 0, −0.5)", "conduction_bottom_at": "near k = (0.5, 0, 0.17)", "least_direct_gap_eV": 1.89, "least_direct_gap_at": "near k = (0.5, 0, 0.17)", "band_gap_with_spin_orbit_eV": 1.34, "least_direct_gap_with_spin_orbit_eV": 1.72}, "structure": {"cell": {"a": 12.235, "b": 3.984, "c": 7.869, "beta": 112.81}, "sites": [["In", "4i", 0.1759, 0, 0.1062], ["Sb", "4i", 0.1584, 0, 0.4481], ["S", "4i", 0.3891, 0, 0.1122]], "relaxed_in": "r²SCAN+rVV10", "starting_structure": "a calculated one from the Alexandria database"}, "ground_state": {"method": "r²SCAN+rVV10", "program": "dft", "energy_above_hull_meV_per_atom": 42, "band_gap_eV": 1.13, "band_gap_with_spin_orbit_eV": 1.07, "magnetic_order": "none"}, "run_times": {"this_property": ["HSE06 single point with band energies, 2 runs (6 atoms): 18 s (30 k-points, bands at 2 k-points) and 51 s (108 k-points, bands at 5 k-points) on 16 vCPUs (AMD EPYC).", "HSE06+SOC single point with band energies (6 atoms, 30 k-points, bands at 2 k-points): 93 s on 16 vCPUs (AMD EPYC).", "Together these used 43 vCPU-minutes."]}}